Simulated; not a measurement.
{"formula": "Ca4Fe9O17", "space_group": "P1", "property": "magnetic ground state among collinear orders", "method": {"name": "r²SCAN+U (U = 2.5 eV on Fe)", "program": "dft", "known_error": "On oxides and halides with a U in our tests, it told rightly whether a magnet has a net moment or is an antiferromagnet in 158 of 184, missed measured ordered moments by 0.3 μB on average, and gave an order to 10 of 11 that really have none. Its competing phases and elements may have used any of our builds. Put on one zero, their energies agreed within 0.13 meV per atom in nine of ten, but about one magnetic run in fifty ended in another state."}, "notes": ["The moments are spins alone, and a site's is that within a sphere whose radius is about 0.4 of its atom's shortest bond.", "A label such as Fe2 counts that element's sites, in the structure's order.", "In our tests on oxides, the gap in r²SCAN with a U missed measured ones by 0.5 eV on average, and was about as often too wide as too narrow.", "With a U, an order of the d orbitals can distort a crystal far more than it really does."], "caution": "Some of these results are doubtful; see the notes after them.", "structure": {"cell": {"a": 6.036, "b": 6.038, "c": 11.392, "alpha": 82.4, "beta": 89.9, "gamma": 60.07}, "sites": [["Ca", "1a", 0, 0, 0], ["Ca", "1a", 0.0794, 0.8406, 0.4937], ["Ca", "1a", 0.3329, 0.331, 0.0071], ["Ca", "1a", 0.7455, 0.5092, 0.4846], ["Fe", "1a", 0.0385, 0.2578, 0.2459], ["Fe", "1a", 0.2862, 0.9203, 0.7462], ["Fe", "1a", 0.2927, 0.4219, 0.7382], ["Fe", "1a", 0.3723, 0.5841, 0.2467], ["Fe", "1a", 0.4103, 0.179, 0.4743], ["Fe", "1a", 0.6654, 0.6634, 0.0179], ["Fe", "1a", 0.7038, 0.9209, 0.2451], ["Fe", "1a", 0.791, 0.92, 0.7468], ["Fe", "1a", 0.7944, 0.4182, 0.7546], ["O", "1a", 0.0118, 0.9491, 0.2449], ["O", "1a", 0.1153, 0.186, 0.4231], ["O", "1a", 0.1334, 0.7206, 0.8405], ["O", "1a", 0.1475, 0.2138, 0.8414], ["O", "1a", 0.3681, 0.2342, 0.2232], ["O", "1a", 0.3803, 0.6508, 0.0716], ["O", "1a", 0.3917, 0.4931, 0.4217], ["O", "1a", 0.4425, 0.1172, 0.6479], ["O", "1a", 0.4417, 0.6257, 0.6518], ["O", "1a", 0.6364, 0.2287, 0.841], ["O", "1a", 0.6376, 0.7239, 0.8447], ["O", "1a", 0.6866, 0.9316, 0.069], ["O", "1a", 0.7005, 0.9065, 0.4246], ["O", "1a", 0.7276, 0.5809, 0.2706], ["O", "1a", 0.9342, 0.1198, 0.6529], ["O", "1a", 0.9456, 0.6111, 0.6527], ["O", "1a", 0.9621, 0.3521, 0.0687]], "relaxed_in": "r²SCAN+U (U = 2.5 eV on Fe)", "starting_structure": "a calculated one from the Materials Project"}, "values": {"magnetic_order": "antiferromagnetic", "kind_of_order_is_decided_in_this_method": false, "net_moment_μB_per_formula_unit": 0.0, "site_moments_μB": {"Fe2": [3.98, -3.98], "Fe8": [3.98, -3.98], "Fe7": [3.86, -3.86], "Fe6": [3.71, -3.71], "Fe5": [3.72, -3.72], "Fe4": [3.39, -3.39], "Fe1": [3.85, -3.85], "Fe3": [3.96, -3.96], "Fe9": [3.96, -3.96], "O1": [0.03, -0.03], "O13": [0.24, -0.24], "O12": [0.07, -0.07], "O11": [0.15, -0.15], "O8": [0.15, -0.15], "O3": [0.14, -0.14], "O15": [0.14, -0.14], "O6": [0.11, -0.11], "O2": [0.08, -0.08], "O9": [0.08, -0.08], "O4": [0.08, -0.08], "O16": [0.07, -0.07], "O10": [0.07, -0.07], "O14": [0.27, -0.27], "O7": [0.12, -0.12], "O17": [0.08, -0.08]}, "list_of_orders": [{"order": "spins opposed in none of the Fe–Fe pairs at 2.99 Å, none at 3.02 Å, none at 3.04 Å, half at 3.24 Å and all at 3.26 Å", "energy_meV_per_magnetic_atom": -81}, {"order": "spins opposed in none of the Fe–Fe pairs at 2.99 Å, none at 3.02 Å, none at 3.04 Å, all at 3.24 Å and all at 3.26 Å", "energy_meV_per_magnetic_atom": -74}, {"order": "spins opposed in none of the Fe–Fe pairs at 2.99 Å, none at 3.02 Å, none at 3.04 Å, 3/4 at 3.24 Å and half at 3.26 Å", "energy_meV_per_magnetic_atom": -74}, {"order": "the ground state's order (spins opposed in 2/3 of the Fe–Fe pairs at 2.99 Å, 2/3 at 3.02 Å, none at 3.04 Å, 3/4 at 3.24 Å and all at 3.26 Å)", "energy_meV_per_magnetic_atom": -74}, {"order": "spins opposed in all of the Fe–Fe pairs at 2.99 Å, none at 3.02 Å, all at 3.04 Å, half at 3.24 Å and all at 3.26 Å", "energy_meV_per_magnetic_atom": -66}, {"order": "parallel spins", "energy_meV_per_magnetic_atom": 0}]}, "ground_state": {"method": "r²SCAN+U", "program": "dft", "energy_above_hull_meV_per_atom": 13}, "notes_on_the_results": {"notes": ["By their coarse meshes of k-points, the list's energies can be several meV off.", "In r²SCAN the crystal comes out ferrimagnetic instead.", "The crystal's relaxation began in space group C2 with 30 atoms in the primitive cell, and didn't keep that symmetry.", "The magnetic order is undecided, since the lowest states are too close to rank with confidence. One of them has a net moment of 24.0 μB per formula unit, and the values are for another. Spins are opposed in all of the Fe2–Fe3 pairs at 3.00 Å and in all of the Fe2–Fe9 pairs at 3.00 Å.", "This is the lowest state found from 77 collinear starts. The list's distances and energies, per Fe, are from rougher runs with fewer k-points, on the structure relaxed from parallel spins. With the two compared states relaxed and with the full k-points, this state lies 96 meV per Fe below parallel spins. The order that is lowest in the list ends 4.0 meV per Fe above this one. The list leaves out further states, from −73 up.", "The electrons with a U may settle in several states, and this is the lowest that a search found in this cell. The orbitals with a U have less symmetry than the starting structure, and the atoms were free to follow."]}}